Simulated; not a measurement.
{"formula": "Li2LaIO6", "space_group": "R-3", "property": "band gap", "method": {"name": "HSE06, without phonons or spin–orbit coupling, but for the values that name the coupling", "program": "dft", "known_error": "In our tests on crystals other than halides to which it gave 4 to 6 eV, HSE06 missed 14 measured band gaps by 0.4 eV on average, nearly always too narrow, and 28 edges of absorption by as much, either way."}, "notes": ["HSE06's band edges were sought on its k-mesh, at points where the ground state's bands lie at or near their edges, and where its own levels pointed to a narrower gap. So a place that symmetry doesn't fix is usually taken from those bands, and is only rough.", "The change that spin–orbit coupling makes to the gap is from HSE06 made self-consistent with it.", "Coordinates of k are in the reciprocal axes of the conventional cell."], "values": {"band_gap_eV": 4.9, "gap_type": "indirect", "valence_top_at": "near k = (0.37, 0.09, 0.54)", "conduction_bottom_at": "zone-boundary point k = (0, 0.5, 1)", "least_direct_gap_eV": 5.06, "least_direct_gap_at": "zone-boundary point k = (0, 0.5, 1)", "band_gap_with_spin_orbit_eV": 4.91, "least_direct_gap_with_spin_orbit_eV": 5.07}, "structure": {"cell": {"a": 5.167, "c": 16.291}, "sites": [["Li", "6c", 0, 0, 0.1924], ["La", "3a", 0, 0, 0], ["I", "3b", 0, 0, 0.5], ["O", "18f", 0.0093, 0.3035, 0.5657]], "relaxed_in": "r²SCAN", "starting_structure": "a calculated one from the Alexandria database"}, "ground_state": {"method": "r²SCAN", "program": "dft", "energy_above_hull_meV_per_atom": 0, "band_gap_eV": 3.74, "band_gap_with_spin_orbit_eV": 3.75, "magnetic_order": "none"}, "run_times": {"this_property": ["HSE06 single point with band energies, 2 runs (10 atoms): 7 s (50 k-points, bands at 3 k-points) and 11 s (32 k-points, bands at 1 k-point) on 16 vCPUs.", "HSE06+SOC single point with band energies (10 atoms, 32 k-points, bands at 1 k-point): 60 s on 16 vCPUs (Intel Xeon).", "Together these used 21 vCPU-minutes."]}}